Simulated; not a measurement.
{"formula": "Ti4InAsN2", "space_group": "P-6m2", "property": "electric field gradients and quadrupole couplings", "method": {"name": "r²SCAN", "program": "dft", "known_error": "In our tests on 74 crystals, 83 quadrupole couplings of various elements lay typically 10% from the measured ones, and within 25% four times in five, though small ones can be far off."}, "notes": ["The gradients are for atoms at rest. Vzz is the tensor's principal value of largest size. A coupling is the size of eQVzz/h, for the isotope's tabulated quadrupole moment Q (Stone, IAEA, INDC(NDS)-0833, 2021). A site's number counts its element's sites in the structure's order.", "Spin–orbit coupling is left out, which can move the gradients at and beside In. In our tests it moved some heavy elements' by next to nothing, and Bi's in Bi₂Se₃ by over half."], "caution": "Some of these results are doubtful; see the notes after them.", "structure": {"cell": {"a": 3.139, "c": 12.766}, "sites": [["Ti", "2g", 0, 0, 0.3562], ["Ti", "2h", "1/3", "2/3", 0.1862], ["In", "1a", 0, 0, 0], ["As", "1d", "1/3", "2/3", 0.5], ["N", "2i", "2/3", "1/3", 0.2683]], "relaxed_in": "r²SCAN", "starting_structure": "a calculated one from the Open Quantum Materials Database"}, "values": {"sites": {"Ti1": {"Vzz_1e21_V_per_m2": 0.06, "asymmetry": 0.0, "isotope": "49Ti", "quadrupole_coupling_size_MHz": 0.343, "highest_NQR_line_MHz": 0.074}, "Ti2": {"Vzz_1e21_V_per_m2": 1.96, "asymmetry": 0.0, "isotope": "49Ti", "quadrupole_coupling_size_MHz": 11.7, "highest_NQR_line_MHz": 2.51}, "In": {"Vzz_1e21_V_per_m2": -23.9, "asymmetry": 0.0, "isotope": "115In", "quadrupole_coupling_size_MHz": 446, "highest_NQR_line_MHz": 74.4}, "As": {"Vzz_1e21_V_per_m2": -8.36, "asymmetry": 0.0, "Vzz_axis": "along c", "isotope": "75As", "quadrupole_coupling_size_MHz": 62.8, "highest_NQR_line_MHz": 31.4}, "N": {"Vzz_1e21_V_per_m2": -0.24, "asymmetry": 0.0, "isotope": "14N", "quadrupole_coupling_size_MHz": 0.116, "highest_NQR_line_MHz": 0.087}}}, "ground_state": {"method": "r²SCAN", "program": "dft", "energy_above_hull_meV_per_atom": 48, "magnetic_order": "none"}, "notes_on_the_results": {"notes": ["By Löwdin's projections, As's p orbital along the axis of Vzz holds 1.38 electrons, and the two across it 1.22 each on average. These counts move charge from anions to cations, so they compare only between sites with like neighbours, and to about 0.03 electron. In our tests an imbalance of under 0.2 electron followed the gradient poorly.", "At Ti1, Ti2, In and N, a coarser mesh of k-points may change the gradient by up to a quarter, or by 0.04 × 10²¹ V/m² where it is small."]}, "run_times": {"this_property": ["r²SCAN single point with electric field gradients (8 atoms, 4,732 k-points): 16 s on 16 vCPUs (AMD EPYC).", "r²SCAN single point with electric field gradients (8 atoms, 2,000 k-points): 29 s on 4 vCPUs (AMD EPYC).", "r²SCAN single point (8 atoms, 1,024 k-points): 20 s on 4 vCPUs (AMD EPYC).", "Together these used 7.5 vCPU-minutes."]}}